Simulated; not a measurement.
{"formula": "AcCdIO6", "space_group": "P312", "property": "refractive index and optical absorption", "method": {"name": "r²SCAN by independent particles, moved to HSE06's gap, without excitons, local fields, phonons or spin–orbit coupling", "program": "dft", "known_error": "In our tests on 54 crystals with direct gaps over 1.2 eV, it missed the refractive index measured below the gap by 3% on average, while Abbe numbers were about a quarter too high, and absorption near the edge was often only half the measured."}, "notes": ["If p, d or f levels of I form a band edge, spin–orbit coupling mixes them, which can brighten a weak or forbidden transition, though not one that parity forbids, and can shrink the spread between polarisations.", "The onsets share the error of HSE06's gap. In our tests on 31 oxides and halides of Zn, Cd, Ga, In, Ge, Sn or Sb, HSE06's gap was nearly always narrower than the measured one, by 0.55 eV on average.", "The remaining notes are on the crystal's structure and ground state.", "The gap in r²SCAN is typically 20 to 30% too narrow, by our tests."], "values": {"refractive_index_at_long_wavelengths": 1.86, "electronic_permittivity": 3.45, "refractive_index_at_589_nm": 1.89, "refractive_index_at_589_nm_by_polarisation": {"across c": 1.9, "along c": 1.87}, "birefringence_at_long_wavelengths": 0.028, "birefringence_at_589_nm": 0.029, "abbe_number": 42, "onset_of_direct_absorption_at_1_per_μm_eV": 4.72, "onset_above_band_gap_eV": 0.85, "onset_of_direct_absorption_at_10_per_μm_eV": 5.39, "direct_absorption_at_589_nm_per_μm": 0, "efficiency_of_an_ideal_solar_cell_0.5_μm_thick_by_direct_absorption_percent": 0.0}, "structure": {"cell": {"a": 5.552, "c": 5.174}, "sites": [["Cd", "1a", 0, 0, 0], ["Ac", "1d", "1/3", "2/3", 0.5], ["I", "1e", "2/3", "1/3", 0], ["O", "6l", 0.3864, 0.0579, 0.7901]], "relaxed_in": "r²SCAN", "starting_structure": "a calculated one from the Alexandria database"}, "ground_state": {"method": "r²SCAN", "program": "dft", "energy_above_hull_meV_per_atom": 0, "magnetic_order": "none"}, "notes_on_the_results": {"notes": ["Every transition is moved up by 1.12 eV, which makes the least direct gap 3.93 eV, as in HSE06. The band gap in HSE06 is 3.88 eV, and without phonons nothing is absorbed between the two.", "The transition across r²SCAN's least direct gap, at Γ, is weak: its Kane energy 2|p|²/m is 0.02 eV, as a mean over polarisations (0.02 across c and 0.00 along c). That is summed over the 2 transitions within about 0.03 eV of the lowest. The first transition at that point whose mean Kane energy is 1 eV or more lies 1.07 eV higher.", "Direct absorption that is under 1 per μm, but can still matter in a thick piece, begins at the least direct gap of 3.93 eV.", "Some polarisation reaches 1 per μm at 4.67 eV, and at 4.78 eV all of them do, a spread of 0.11 eV. By axis, it is first reached at 4.67 eV across c and 4.78 eV along c.", "Up to 11 eV, the mean ε₂, smoothed by 0.1 eV, has peaks of 1.6 at 6.2 eV and 5.8 at 10.5 eV.", "Spin–orbit coupling, which is left out, narrows the band gap by 0.06 eV, but hardly changes the least direct one."]}, "run_times": {"this_property": ["HSE06 single point with band energies (9 atoms, 80 k-points, bands at 4 k-points): 46 s on 16 vCPUs (Intel Xeon).", "r²SCAN single point with independent-particle optics, 2 runs (9 atoms, 150 k-points): 11 s (1 k-point for the optics, 28 empty bands) and 4.7 min (42 empty bands, k·p interpolation between the k-points) on 4 vCPUs (AMD EPYC).", "Together these used 32 vCPU-minutes."]}}